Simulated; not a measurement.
{"material": "ScNi on GaN(0001)", "family": "contacts to nitride semiconductors", "design": {"semiconductor": "GaN", "face": "(0001)", "contact": "ScNi"}, "name": "ScNi on GaN(0001)", "semiconductor": "GaN", "semiconductor_face": "(0001)", "contact": "ScNi", "contact_structure": "relaxed from COD 1523178", "contact_space_group": "Pm-3m", "spin": "none, so any magnetic order is left out", "terminating_element": null, "segregated_element": null, "method": "Periodic cells of alternating semiconductor and contact, each with two interfaces and its own orientation of the contact, which takes the strain. The learned potential PET-MAD chose each cell's endings and arrangement. Our DFT code then relaxed all but the semiconductor's middle in r²SCAN (PAW, 480 eV). A barrier joins r²SCAN's Fermi level to the bulk's HSE06 band edges through the electrostatic potential in that middle, with spin–orbit coupling in the valence edge. It is the named face's, and the interface energy is the mean of that face's and the opposite one's. The interface energy is against the bulk semiconductor and the strained contact, whose strain energy is the learned potential's, at the chemical potentials given, which are in the middle of any range that is left free, and against the pure element for any added atoms. That with no reservoir has each cell at the potentials that favour it least, of those that the two crystals allow. A relaxation has settled once its forces are under 0.12 eV/Å and the next step promises under 0.03 eV, or once they are under 0.35 eV/Å and two steps have gained under 0.03 eV.", "check_against_measurements": {"summary": "This method failed its comparison with measurements on such contacts. Against published electron barriers of 13 contacts on GaN and AlN, it was 1.16 eV off (root mean square), though studies of n-type and p-type layers differ by more than that among themselves. Within one study, the difference between two contacts was 1.00 eV off, which is worse than the 0.42 eV of predicting none. AlGaN₂, BN, most compounds and interface energies are unchecked. That comparison came before the search was made to favour stoichiometric faces, and a rerun of most of its cases was still worse than predicting none. The calculated gaps of GaN and AlN are 3.15 and 5.61 eV, against a measured 3.43 (Liu et al., MRS Proceedings) and 6.02 (Physical Review B 82, 075208, 2010). So these values are this method's, and aren't known to be a real contact's.", "properties": {}}, "notes": ["on this polar face the barrier is rough, as the potential's slope in the semiconductor's middle is followed in a straight line to the face", "every interface is clean and at 0 K; the search lets the outer 3 to 4 Å of each crystal mix, which for a reactive metal can take up most or all of the contact, as that may be only 11 Å thick", "the search is short and can miss the lowest arrangement, and the barriers have no image lowering or band bending", "the k-mesh is shifted to leave out the zone's centre, so states at a band's very edge aren't sampled; a negative barrier means that the Fermi level lies in the band, and its size is rough", "VASP supplied the band edges' small steps from the k-mesh to the true extrema, and the spin–orbit shift", "in choosing the cells, any more or less N than a stoichiometric face has was priced at whichever end of the semiconductor's range of chemical potentials favours it least", "the search could add or remove outer atoms, so the element that meets the contact needn't be the one that usually ends this face"], "caution": "Some of these results are doubtful; see the notes after them.", "electron_barrier_eV": 0.69, "hole_barrier_eV": 2.46, "hse06_band_gap_eV": 3.15, "interface_energy_J_per_m2": -0.02, "interface_energy_with_no_reservoir_J_per_m2": 0.93, "values_are": "means over the cells", "cells_without_a_result": 0, "barrier_standard_error_eV": 0.27, "barrier_standard_error_is": "from the 0.27 eV by which such a contact's cells usually scatter", "chemical_potentials_against_the_elements_eV": {"Ga": -0.65, "N": -0.65, "Sc": -0.49, "Ni": -0.49}, "cells": [{"contact_face": "(111)", "contact_strains_percent": [-5.2, -5.2], "area_angstrom2": 61.6, "formula": "Ga56N62Ni24Sc31", "electron_barrier_eV": 0.69, "hole_barrier_eV": 2.46, "interface_energy_J_per_m2": -0.02, "rough_electron_barrier_at_the_opposite_face_eV": 0.14, "depth_of_the_deepest_atom_whose_bonding_differs_from_the_bulks_angstrom": 5.4, "k_mesh": [4, 4, 1], "largest_force_eV_per_angstrom": 0.089, "relaxation_settled": true, "thickest_mixed_layer_angstrom": 2.0, "contact_atoms": 55, "contact_atoms_over_3.6_angstrom_from_the_semiconductors": 31, "structure_from_the_learned_potential": {"lattice_angstrom": [[-1.594, 8.284, 0.0], [-6.377, -5.523, 0.0], [-0.528, -0.358, 36.514]], "species": ["Ni", "Ni", "Ni", "Ni", "Sc", "Sc", "Sc", "Sc", "Ni", "Ni", "Ni", "Ni", "Sc", "Sc", "Sc", "Sc", "Sc", "N", "N", "N", "N", "N", "N", "N", "Ga", "Ga", "Ga", "Ga", "Ga", "Ga", "Ga", "N", "N", "N", "N", "N", "N", "N", "Ga", "Ga", "Ga", "Ga", "Ga", "Ga", "Ga", "N", "N", "N", "N", "N", "N", "N", "Ga", "Ga", "Ga", "Ga", "Ga", "Ga", "Ga", "N", "N", "N", "N", "N", "N", "N", "Ga", "Ga", "Ga", "Ga", "Ga", "Ga", "Ga", "N", "N", "N", "N", "N", "N", "N", "Ga", "Ga", "Ga", "Ga", "Ga", "Ga", "Ga", "N", "N", "N", "N", "N", "N", "N", "Ga", "Ga", "Ga", "Ga", "Ga", "Ga", "Ga", "N", "N", "N", "N", "N", "N", "N", "Ga", "Ga", "Ga", "Ga", "Ga", "Ga", "Ga", "Ga", "Ga", "Ga", "Ga", "N", "N", "N", "N", "Ga", "N", "N", "N", "Ga", "Ga", "Sc", "Sc", "N", "Sc", "N", "N", "Sc", "N", "Ni", "N", "Sc", "Sc", "N", "Ni", "Ni", "Sc", "Ni", "Sc", "Sc", "Sc", "Ni", "Ni", "Ni", "Ni", "Sc", "Sc", "Sc", "Sc", "Ni", "Ni", "Ni", "Ni", "Sc", "Sc", "Sc", "Sc", "Ni", "Ni", "Ni", "Ni", "Sc", "Sc", "Sc", "Sc"], "cartesian_positions_angstrom": [[-1.321, 7.97, -16.05], [-6.907, -1.66, -16.279], [-3.789, 1.087, -16.164], [-2.932, -3.066, -14.509], [-2.572, 2.975, -14.895], [-2.085, -0.252, -14.769], [-5.679, -3.504, -14.656], [-6.219, 0.597, -15.054], [-4.57, -1.082, -14.163], [-5.328, 2.957, -14.188], [-1.576, 1.795, -12.799], [-2.255, 5.644, -13.909], [-1.265, 7.797, -12.822], [-4.379, 1.033, -12.559], [-3.295, -1.87, -12.177], [-6.635, -1.316, -12.512], [-3.351, 3.806, -12.168], [-7.929, 2.734, -10.75], [-4.755, -2.696, -10.758], [-3.223, -0.04, -10.785], [-6.356, -0.001, -10.768], [-1.606, 2.851, -10.884], [-4.684, 2.726, -10.762], [-3.309, 5.493, -10.742], [-6.329, 1.839, -10.062], [-6.355, -3.675, -10.19], [-1.558, -0.895, -10.07], [-4.814, -0.903, -9.94], [-3.1, 1.798, -10.016], [-4.88, 4.559, -9.936], [-1.617, 4.703, -10.009], [-6.379, -3.674, -8.197], [-1.588, -0.928, -8.139], [-6.355, 1.841, -8.131], [-4.791, -0.909, -8.051], [-3.162, 1.828, -8.107], [-4.802, 4.584, -8.055], [-1.603, 4.615, -8.107], [0.01, 0.015, -7.491], [-6.383, 0.022, -7.426], [-3.17, -0.01, -7.433], [-4.817, -2.767, -7.438], [-1.57, 2.756, -7.465], [-4.769, 2.736, -7.431], [-3.201, 5.533, -7.437], [-4.792, -2.767, -5.513], [-6.381, 0.0, -5.508], [-3.181, 0.001, -5.508], [-4.779, 2.752, -5.508], [0.004, 0.004, -5.544], [-1.587, 2.766, -5.535], [-3.187, 5.524, -5.513], [-6.38, -3.687, -4.858], [-1.594, 4.601, -4.858], [-4.781, -0.921, -4.858], [-6.381, 1.844, -4.86], [-1.584, -0.917, -4.86], [-3.18, 1.843, -4.858], [-4.784, 4.601, -4.861], [-6.377, -3.682, -2.917], [-1.594, 4.602, -2.917], [-4.783, -0.92, -2.917], [-6.377, 1.841, -2.917], [-1.594, -0.92, -2.917], [-3.188, 1.841, -2.917], [-4.783, 4.602, -2.917], [-4.783, -2.761, -2.277], [-6.377, 0.0, -2.277], [-3.188, 0.0, -2.277], [-4.783, 2.761, -2.277], [0.0, 0.0, -2.277], [-1.594, 2.761, -2.277], [-3.188, 5.522, -2.277], [-4.783, -2.761, -0.32], [-6.377, 0.0, -0.32], [-3.188, 0.0, -0.32], [-4.783, 2.761, -0.32], [0.0, 0.0, -0.32], [-1.594, 2.761, -0.32], [-3.188, 5.522, -0.32], [-6.377, -3.682, 0.32], [-1.594, 4.602, 0.32], [-4.783, -0.92, 0.32], [-6.377, 1.841, 0.32], [-1.594, -0.92, 0.32], [-3.188, 1.841, 0.32], [-4.783, 4.602, 0.32], [-6.377, -3.682, 2.277], [-1.594, 4.602, 2.277], [-4.783, -0.92, 2.277], [-6.377, 1.841, 2.277], [-1.594, -0.92, 2.277], [-3.188, 1.841, 2.277], [-4.783, 4.602, 2.277], [-4.783, -2.761, 2.917], [-6.377, 0.0, 2.917], [-3.188, 0.0, 2.917], [-4.783, 2.761, 2.917], [0.0, 0.0, 2.917], [-1.594, 2.761, 2.917], [-3.188, 5.522, 2.917], [-4.869, -2.735, 4.83], [-6.313, 0.026, 4.851], [-3.176, 0.019, 5.007], [-4.767, 2.773, 4.895], [-0.052, -0.055, 4.991], [-1.563, 2.802, 4.825], [-3.219, 5.484, 4.892], [-6.433, -3.683, 5.545], [-1.574, 4.631, 5.553], [-4.779, -0.939, 5.59], [-6.36, 1.851, 5.227], [-1.675, -1.041, 5.649], [-3.136, 1.927, 5.588], [-4.863, 4.619, 5.58], [-6.891, -0.407, 7.705], [-2.218, 2.591, 7.798], [-4.444, -3.243, 7.623], [-8.128, 2.589, 8.062], [-4.92, -1.166, 7.654], [-1.722, -1.262, 7.763], [-6.456, -3.861, 7.598], [-6.618, 1.509, 8.494], [-3.334, -0.407, 8.602], [-1.53, 4.001, 9.127], [-3.346, 1.468, 9.124], [-4.86, 4.383, 9.045], [-3.146, 5.293, 9.03], [-5.016, 2.467, 9.171], [-5.576, -1.519, 9.935], [-1.472, 1.67, 10.306], [-3.661, -1.076, 10.493], [-7.227, 1.353, 10.654], [-2.892, 5.708, 10.97], [-5.628, 2.618, 11.192], [-5.177, 4.724, 11.077], [-5.837, -3.095, 11.201], [-1.911, -0.666, 11.083], [-6.174, -0.264, 11.52], [-1.659, 4.159, 11.511], [-4.183, 0.907, 11.455], [-2.591, 2.345, 11.893], [-6.128, -4.837, 11.93], [-3.412, 3.374, 13.285], [-5.272, -1.787, 12.948], [-6.828, 0.34, 13.266], [-3.005, 6.257, 13.108], [-5.901, 2.715, 13.482], [-1.669, 1.243, 13.414], [-1.185, 3.733, 14.498], [-4.291, 0.732, 14.144], [-4.887, 4.919, 14.476], [-1.735, 7.664, 14.922], [-6.3, 0.183, 15.651], [-3.472, 2.719, 15.636], [-5.779, -3.563, 15.536], [-2.953, -0.93, 15.583], [-5.956, 2.664, 16.672], [-2.638, 5.321, 15.585], [-4.984, -1.59, 17.165], [-1.671, 1.105, 16.655], [-1.25, 3.721, 17.56], [-4.321, 0.824, 17.817], [-0.303, -1.046, 17.525], [-3.094, -3.427, 17.342], [-6.612, 0.207, 18.886], [-3.401, 2.993, 18.838], [-5.77, -3.88, 18.1], [-2.694, -1.084, 18.54], [-1.611, 1.143, 19.286], [-4.88, -1.881, 19.701], [-3.074, 5.305, 19.973], [-5.87, 2.877, 19.662]]}, "structure_relaxed_in_r2scan": {"lattice_angstrom": [[-1.594, 8.284, 0.0], [-6.377, -5.523, 0.0], [-0.483, -0.406, 36.438]], "species": ["Ni", "Ni", "Ni", "Ni", "Sc", "Sc", "Sc", "Sc", "Ni", "Ni", "Ni", "Ni", "Sc", "Sc", "Sc", "Sc", "Sc", "N", "N", "N", "N", "N", "N", "N", "Ga", "Ga", "Ga", "Ga", "Ga", "Ga", "Ga", "N", "N", "N", "N", "N", "N", "N", "Ga", "Ga", "Ga", "Ga", "Ga", "Ga", "Ga", "N", "N", "N", "N", "N", "N", "N", "Ga", "Ga", "Ga", "Ga", "Ga", "Ga", "Ga", "N", "N", "N", "N", "N", "N", "N", "Ga", "Ga", "Ga", "Ga", "Ga", "Ga", "Ga", "N", "N", "N", "N", "N", "N", "N", "Ga", "Ga", "Ga", "Ga", "Ga", "Ga", "Ga", "N", "N", "N", "N", "N", "N", "N", "Ga", "Ga", "Ga", "Ga", "Ga", "Ga", "Ga", "N", "N", "N", "N", "N", "N", "N", "Ga", "Ga", "Ga", "Ga", "Ga", "Ga", "Ga", "Ga", "Ga", "Ga", "Ga", "N", "N", "N", "N", "Ga", "N", "N", "N", "Ga", "Ga", "Sc", "Sc", "N", "Sc", "N", "N", "Sc", "N", "Ni", "N", "Sc", "Sc", "N", "Ni", "Ni", "Sc", "Ni", "Sc", "Sc", "Sc", "Ni", "Ni", "Ni", "Ni", "Sc", "Sc", "Sc", "Sc", "Ni", "Ni", "Ni", "Ni", "Sc", "Sc", "Sc", "Sc", "Ni", "Ni", "Ni", "Ni", "Sc", "Sc", "Sc", "Sc"], "cartesian_positions_angstrom": [[-1.405, 8.033, -16.226], [-6.964, -1.534, -16.251], [-3.858, 1.146, -16.124], [-2.978, -3.02, -14.578], [-2.651, 3.048, -14.911], [-2.12, -0.162, -14.799], [-5.69, -3.46, -14.701], [-6.283, 0.714, -15.075], [-4.631, -1.029, -14.189], [-5.321, 2.98, -14.166], [-1.581, 1.781, -13.014], [-2.289, 5.686, -13.889], [-1.329, 7.936, -12.804], [-4.378, 1.035, -12.557], [-3.318, -1.889, -12.272], [-6.672, -1.35, -12.554], [-3.372, 3.8, -12.195], [-7.942, 2.732, -10.709], [-4.746, -2.705, -10.734], [-3.241, -0.035, -10.765], [-6.363, -0.021, -10.749], [-1.605, 2.883, -10.807], [-4.689, 2.71, -10.736], [-3.31, 5.485, -10.709], [-6.335, 1.822, -10.084], [-6.367, -3.657, -10.228], [-1.588, -0.91, -10.093], [-4.814, -0.912, -9.964], [-3.092, 1.806, -10.032], [-4.88, 4.554, -9.95], [-1.62, 4.692, -10.005], [-6.382, -3.67, -8.184], [-1.598, -0.924, -8.126], [-6.36, 1.838, -8.118], [-4.787, -0.917, -8.038], [-3.162, 1.83, -8.094], [-4.801, 4.582, -8.04], [-1.603, 4.621, -8.078], [0.004, 0.017, -7.513], [-6.382, 0.017, -7.437], [-3.173, -0.008, -7.446], [-4.816, -2.773, -7.451], [-1.57, 2.761, -7.475], [-4.771, 2.734, -7.447], [-3.202, 5.533, -7.45], [-4.791, -2.765, -5.503], [-6.38, 0.005, -5.496], [-3.183, -0.002, -5.501], [-4.778, 2.753, -5.502], [0.002, 0.004, -5.54], [-1.59, 2.763, -5.519], [-3.192, 5.525, -5.504], [-6.381, -3.686, -4.867], [-1.597, 4.601, -4.867], [-4.783, -0.921, -4.866], [-6.382, 1.847, -4.868], [-1.586, -0.917, -4.869], [-3.181, 1.84, -4.866], [-4.786, 4.6, -4.869], [-6.377, -3.682, -2.917], [-1.594, 4.602, -2.917], [-4.783, -0.92, -2.917], [-6.377, 1.841, -2.917], [-1.594, -0.92, -2.917], [-3.188, 1.841, -2.917], [-4.783, 4.602, -2.917], [-4.783, -2.761, -2.277], [-6.377, 0.0, -2.277], [-3.188, 0.0, -2.277], [-4.783, 2.761, -2.277], [0.0, 0.0, -2.277], [-1.594, 2.761, -2.277], [-3.188, 5.522, -2.277], [-4.783, -2.761, -0.32], [-6.377, 0.0, -0.32], [-3.188, 0.0, -0.32], [-4.783, 2.761, -0.32], [0.0, 0.0, -0.32], [-1.594, 2.761, -0.32], [-3.188, 5.522, -0.32], [-6.377, -3.682, 0.32], [-1.594, 4.602, 0.32], [-4.783, -0.92, 0.32], [-6.377, 1.841, 0.32], [-1.594, -0.92, 0.32], [-3.188, 1.841, 0.32], [-4.783, 4.602, 0.32], [-6.377, -3.682, 2.277], [-1.594, 4.602, 2.277], [-4.783, -0.92, 2.277], [-6.377, 1.841, 2.277], [-1.594, -0.92, 2.277], [-3.188, 1.841, 2.277], [-4.783, 4.602, 2.277], [-4.783, -2.761, 2.917], [-6.377, 0.0, 2.917], [-3.188, 0.0, 2.917], [-4.783, 2.761, 2.917], [0.0, 0.0, 2.917], [-1.594, 2.761, 2.917], [-3.188, 5.522, 2.917], [-4.872, -2.74, 4.813], [-6.319, 0.02, 4.839], [-3.173, 0.012, 4.969], [-4.767, 2.76, 4.887], [-0.045, -0.053, 4.937], [-1.557, 2.794, 4.814], [-3.22, 5.472, 4.877], [-6.431, -3.71, 5.554], [-1.581, 4.627, 5.563], [-4.775, -0.945, 5.571], [-6.366, 1.849, 5.27], [-1.654, -1.038, 5.652], [-3.12, 1.924, 5.608], [-4.872, 4.612, 5.583], [-6.869, -0.35, 7.704], [-2.113, 2.515, 7.825], [-4.525, -3.248, 7.62], [-8.25, 2.579, 8.37], [-4.938, -1.161, 7.611], [-1.748, -1.293, 7.643], [-6.488, -3.903, 7.572], [-6.579, 1.485, 8.484], [-3.338, -0.37, 8.496], [-1.506, 4.011, 9.076], [-3.291, 1.491, 9.094], [-4.874, 4.403, 8.969], [-3.149, 5.283, 8.912], [-4.97, 2.483, 9.082], [-5.586, -1.455, 9.923], [-1.238, 1.672, 10.395], [-3.656, -1.054, 10.445], [-7.133, 1.536, 10.712], [-3.005, 5.682, 10.893], [-5.413, 2.591, 11.109], [-5.17, 4.791, 11.0], [-5.762, -3.03, 11.223], [-1.738, -0.722, 10.325], [-6.234, -0.192, 11.509], [-1.711, 4.23, 11.383], [-4.002, 0.915, 11.275], [-2.495, 2.355, 11.905], [-5.864, -4.223, 12.725], [-3.132, 3.676, 13.369], [-5.264, -1.578, 12.911], [-7.138, 0.264, 13.284], [-3.276, 6.625, 12.76], [-5.631, 2.579, 13.265], [-1.745, 1.449, 13.611], [-1.032, 3.661, 14.763], [-4.133, 0.636, 14.144], [-4.916, 5.036, 14.164], [-1.742, 7.766, 14.557], [-6.271, 0.385, 15.584], [-3.588, 2.85, 15.66], [-5.591, -3.687, 15.453], [-2.869, -0.937, 15.549], [-5.856, 2.673, 16.968], [-2.624, 5.446, 15.087], [-5.029, -1.55, 17.024], [-1.638, 1.286, 16.454], [-1.211, 3.826, 17.487], [-4.256, 0.783, 17.768], [-0.331, -0.924, 17.379], [-3.087, -3.284, 17.322], [-6.615, 0.356, 18.728], [-3.428, 3.064, 18.664], [-5.754, -3.816, 18.062], [-2.644, -1.03, 18.628], [-1.598, 1.269, 19.175], [-4.919, -1.792, 19.612], [-3.084, 5.316, 19.953], [-5.85, 2.89, 19.606]]}}], "notes_on_the_results": {"notes": ["in cell 1 one or more of the contact's atoms have at least four N neighbours, as in their nitride, which the mixed layer's thickness can miss; the barrier is that of this reacted interface", "in cell 1 the two interfaces together hold much more N than the semiconductor's formula gives, as the search could add and remove atoms; a real contact with less N to draw on could have another barrier", "in its cell the two crystals have mixed, so the interface isn't abrupt: the barrier there is that of the mixed layer found, and not of the contact's own crystal and face, and the interface energy includes the heat of that reaction, as far as this thin cell and short search let it go", "the search could add or remove atoms at the chemical potentials given, as if from a reservoir, and the interface energy includes what that gained; had the two crystals been their only source, with pure elements left over, the same cells would give 0.93 J/m², or less if those elements reacted in turn"]}, "run_times": ["structure search with the learned potential PET-MAD (173 atoms): 871 s on 16 vCPUs (AMD EPYC).", "r²SCAN relaxation in our DFT code (173 atoms): 484 s on 16 vCPUs (AMD EPYC).", "r²SCAN single point in our DFT code (173 atoms): 1,567 s on 16 vCPUs (AMD EPYC)."]}